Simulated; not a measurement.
{"formula": "TiFe", "space_group": "Pm-3m", "property": "electron–phonon coupling and superconductivity", "method": {"name": "Harmonic phonons and their coupling to the electrons by linear response in r²SCAN, without spin–orbit coupling, and then the isotropic Eliashberg equations, with an assumed μ* of 0.13, the conventional value (arXiv:cond-mat/9604124), which we take at the phonons' root mean square energy", "program": "dft", "known_error": "In our tests on 39 superconductors it gave 0.3 to 5.5 times the measured transition temperature, and typically 1.3 times, on 20 its λ was typically 1.5 times the value inferred from experiment, and a few metals that hardly superconduct, or don't, got transitions of up to 12 K."}, "notes": ["The mesh of phonons stands for a supercell 12 Å wide. The electrons' smearing of 0.4 eV, with which the phonons were calculated, can hide a weak charge-density wave. For the sums over the Fermi surface, the phonons and their coupling were interpolated onto a much denser mesh.", "With an eighth of the points on the mesh for the Fermi surface, λ comes out within 1%. The full mesh's density of states is within 3% of the converged one. The phonons' own mesh wasn't refined. At q = (0.5, 0, 0) and q = (0.5, 0.5, 0) in the reciprocal axes of the cell that is given, where a distortion would double the primitive cell, the phonons are merely interpolated, so an instability there could be missed.", "A transition temperature of zero means that none was found down to 0.1 K."], "structure": {"cell": {"a": 2.938}, "sites": [["Ti", "1a", 0, 0, 0], ["Fe", "1b", 0.5, 0.5, 0.5]], "relaxed_in": "r²SCAN", "starting_structure": "a measured one from the Crystallography Open Database"}, "values": {"electron_phonon_coupling_lambda": 0.1, "lambda_by_the_element_that_moves": {"Ti": 0.06, "Fe": 0.05}, "three_lowest_branches_share_of_lambda_percent": 47, "most_strongly_coupled_share_of_the_zone_that_gives_half_of_lambda_percent": 14, "superconducting_temperature_K": 0.0, "superconducting_temperature_at_other_mu_star_K": {"0.10": 0, "0.16": 0}, "superconducting_temperature_anisotropic_K": 0.0, "sommerfeld_coefficient_with_phonon_enhancement_mJ_per_K2_per_mol_of_formula_units": 0.97, "states_of_both_spins_at_fermi_level_per_eV_per_atom": 0.19, "plasma_energy_eV": 3.7, "root_mean_square_fermi_speed_1e6_m_per_s": 0.6, "coupling_weighted_logarithmic_mean_phonon_energy_meV": 29, "coupling_weighted_root_mean_square_phonon_energy_meV": 32, "lambda_times_mean_square_phonon_energy_meV2": 100, "phonon_energy_below_which_half_of_lambda_lies_meV": 31, "highest_phonon_energy_meV": 50}, "measured": ["Measured: Sommerfeld coefficient 0.09 mJ/(K²·mol of atoms) (CsCl type, annealed)."], "ground_state": {"method": "r²SCAN", "program": "dft", "energy_above_hull_meV_per_atom": 0, "magnetic_order": "none"}, "run_times": {"this_property": ["r²SCAN single point (2 atoms, 500 k-points): 3 s on 4 vCPUs (Intel Xeon).", "r²SCAN relaxation, 2 runs (2 atoms, 4 steps): 9 s (3,456 k-points) and 12 s (8,788 k-points) on 4 vCPUs (Intel Xeon).", "r²SCAN DFPT electron–phonon coupling with its ground state, Boltzmann resistivity and Eliashberg equations (2 atoms, 1,458 k-points, 54-point q-mesh, 27,648-point fine k- and q-mesh): 2.5 min on 16 vCPUs (AMD EPYC).", "Together these used 41 vCPU-minutes."]}}